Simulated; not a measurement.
{"formula": "Ni2AlO2(BO3)", "space_group": "Pbam", "property": "relaxed structure and formation energy", "method": {"name": "r²SCAN+U (U = 2.4 eV on Ni)", "program": "dft", "known_error": "On oxides and halides with a U in our tests, it missed measured formation enthalpies by 0.03 eV per atom and volumes by 1% on average. Its competing phases and elements may have used any of our builds. Put on one zero, their energies agreed within 0.13 meV per atom in nine of ten, but about one magnetic run in fifty ended in another state."}, "notes": ["A learned potential took the relaxation's first steps, and DFT finished it. No distortion of lower symmetry was looked for, except any that an order of spins or orbitals brings, so the crystal may be unstable against one.", "The hull is built from a list of measured and predicted phases of these elements, in the same method. Most of those were relaxed by a learned potential and then loosely by DFT, which in a few left the potential's cell as it was.", "The energies of the metals with a U, and of O₂, F₂ and Cl₂, each have a shift that is fitted to measured formation enthalpies.", "A label such as Ni1 counts that element's sites, in the structure's order.", "Our list of phases has no other structure of this formula, so none was compared.", "The relaxed crystal is itself among the listed phases, one from the Materials Project.", "In our tests on oxides of divalent Mn or Ni, the gap in r²SCAN with a U was mostly too narrow, by up to 1.8 eV.", "r²SCAN+U can choose the wrong magnetic order, or give one to a crystal that really has none."], "values": {"formation_energy_eV_per_atom": -2.272, "energy_above_hull_meV_per_atom": 0, "band_gap_eV": 3.57, "gap_is_direct": true, "least_direct_gap_eV": 3.57, "density_g_per_cm3": 4.87, "volume_Å3_per_atom": 8.91, "magnetic_order": "antiferromagnetic", "kind_of_order_is_decided_in_this_method": true, "net_moment_μB_per_formula_unit": 0.0, "dimensions_of_bonding": 3, "is_polar": false, "nearest_neighbours_Å": {"B–O": 1.37, "Al–O": 1.87, "Ni–O": 1.98}, "neighbours": {"Ni1, Ni2 and Ni3": "6 O at 1.98 to 2.10 Å [NiO₆ octahedron, angles 79 to 101°]", "Al": "6 O at 1.87 to 1.99 Å [AlO₆ octahedron, angles 82 to 101°]", "B": "3 O (1 at 1.37 and 2 at 1.38 Å)", "O1": "2 Al at 1.87 Å and 2 Ni at 1.98 and 2.02 Å", "O2": "2 Al at 1.95 Å and 3 Ni (1 at 2.05 and 2 at 2.09 Å)", "O3": "1 B at 1.37 Å and 3 Ni (1 at 2.01 and 2 at 2.08 Å)", "O4 and O5": "1 B at 1.38 Å, 1 Al at 1.98 to 1.99 Å and 2 Ni at 2.10 Å"}, "shortest_distances_of_other_pairs_Å": {"Ni–Al": 2.78, "Ni–Ni": 2.89, "Al–Al": 2.89}, "lowest_mixture_of_other_formulas": [{"formula": "Ni3(BO3)2", "space_group": "Pnnm", "share_of_atoms": 0.611, "formation_energy_eV_per_atom": -1.901, "structure_is_from": "the Materials Project"}, {"formula": "NiAl2O4", "space_group": "P4_122", "share_of_atoms": 0.389, "formation_energy_eV_per_atom": -2.794, "structure_is_from": "OQMD"}], "energy_above_that_mixture_meV_per_atom": -24}, "measured": ["Measured: density 4.65 g/cm³ (X-ray density, X-ray diffraction)."], "structure": {"cell": {"a": 9.232, "b": 12.014, "c": 2.891}, "sites": [["Ni", "2a", 0, 0, 0], ["Ni", "2d", 0, 0.5, 0.5], ["Ni", "4g", 0.0041, 0.2799, 0], ["Al", "4h", 0.2384, 0.8857, 0.5], ["B", "4h", 0.2328, 0.139, 0.5], ["O", "4g", 0.1147, 0.8569, 0], ["O", "4g", 0.1278, 0.4215, 0], ["O", "4h", 0.1192, 0.6402, 0.5], ["O", "4h", 0.1573, 0.0394, 0.5], ["O", "4h", 0.1611, 0.2397, 0.5]], "relaxed_in": "r²SCAN+U (U = 2.4 eV on Ni)", "before_relaxation": {"source": "a calculated one from the Materials Project", "space_group": "Pbam", "cell": {"a": 9.274, "b": 12.099, "c": 2.925}, "sites": [["Ni", "2a", 0, 0, 0], ["Ni", "2d", 0, 0.5, 0.5], ["Ni", "4g", 0.0018, 0.2808, 0], ["Al", "4h", 0.2385, 0.8861, 0.5], ["B", "4h", 0.2301, 0.1396, 0.5], ["O", "4g", 0.1155, 0.8568, 0], ["O", "4g", 0.127, 0.4223, 0], ["O", "4h", 0.1214, 0.6401, 0.5], ["O", "4h", 0.1548, 0.04, 0.5], ["O", "4h", 0.1587, 0.2402, 0.5]]}}, "notes_on_the_results": {"notes": ["Through its 6 O, Ni1 shares edges with 2 Ni and 4 Al, and corners with 2 Ni (Ni–O–Ni 115°) and 4 B. Through its 6 O, Ni2 shares edges with 6 Ni and 2 Al, and corners with 4 Al and 2 B. Through its 6 O, Ni3 shares edges with 4 Ni and 2 Al, and corners with 1 Ni (Ni–O–Ni 115°), 2 Al and 4 B. Through its 6 O, Al shares edges with 5 Ni and 2 Al, and corners with 4 Ni and 2 B. Through its 3 O, B shares corners with 7 Ni and 2 Al.", "The formation energy is relative to Ni's fitted energy, fcc Al, α-rhombohedral B and O₂'s fitted energy.", "Occupations of the d shells' natural orbitals, out of 1 for each spin, with U = 2.4 eV on Ni: Ni1, majority 1.00 × 4, 0.99 and minority 1.00 × 2, 0.99, 0.17, 0.12; Ni2, majority 1.00 × 5 and minority 1.00 × 2, 0.99, 0.15, 0.14; Ni3, majority 1.00 × 4, 0.99 and minority 1.00 × 3, 0.16, 0.12.", "The band gap is direct, at a point near k = (0.5, 0, 0.15). Here k is in the reciprocal axes of the conventional cell."]}, "run_times": {"relaxation_and_ground_state": ["The learned potential PET-OMat, first guess at the structure, which DFT may not use (36 atoms): 14 s on 4 vCPUs (Intel Xeon).", "r²SCAN+U single point, 3 runs (36 atoms, spin-polarised): from 53 s (32 k-points) to 75 s (120 k-points) on 4 vCPUs, summing to 3.1 min.", "r²SCAN+U single point (36 atoms, 120 k-points, spin-polarised): 1.9 min on 16 vCPUs (Intel Xeon).", "r²SCAN+U relaxation (36 atoms, 32 k-points, spin-polarised, 5 steps): 5 s on one H100 GPU.", "r²SCAN+U single point, 11 runs (36 atoms, light settings): from 17 s (28 k-points) to 38 s (28 k-points, spin-polarised) on 4 vCPUs (AMD EPYC), summing to 5.5 min.", "r²SCAN+U single point, 42 runs (spin-polarised, light settings): from 8 s (36 atoms, 28 k-points) to 31 s (72 atoms, 16 k-points) on 16 vCPUs (AMD EPYC), summing to 8.8 min.", "r²SCAN+U single point with band energies (36 atoms, 120 k-points, bands at 87 k-points, spin-polarised): 4 s on one H100 GPU.", "r²SCAN+U single point with band energies (36 atoms, 120 k-points, bands at 18 k-points, spin-polarised): 1.9 min on 4 vCPUs (Intel Xeon 6975P-C).", "Together these used 3.6 vCPU-hours and 9 s of an H100."]}}